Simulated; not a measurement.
{"formula": "Cd5TeS4", "space_group": "I-4m2", "property": "point defect", "of": {"defect": "N on S's site", "site": ["S", "4f", 0, 0.5, 0.6418]}, "method": {"name": "r²SCAN+rVV10 supercell at one k-point, searched from several starting structures in PBEsol, corrected for its size, and set against HSE06's band edges", "program": "VASP 6.6.1, with our DFT code for the band edges and the permittivity, and pydefect 0.10.1 for the correction", "known_error": "Twenty-four acceptors' levels were 0.26 eV from measured ones on average, and mostly too deep; formation energies were 0.5 eV off for Schottky and Frenkel pairs, nearly all in halides, and a like calculation of neutral oxygen vacancies was 0.8 eV off."}, "notes": ["Charges from +3 to −1 were calculated, in a supercell of 50 atoms whose images lie 9.5 Å apart. There, at one mean-value k-point, away from Γ, VASP relaxed 17 defect structures with PBEsol, and then, with r²SCAN+rVV10, the best at each charge that the defect held. A relaxation stops, often at its first step in the second functional, once it is predicted to gain under 4 meV more in the first or 8 meV in the second, and that gain is counted. One that runs out of steps may have up to 50 meV left. The size correction (after Kumagai and Oba) uses a static permittivity of 9.4 to 9.6 by axis. Of two sites it is on the one that is lowest at a charge of −1, by 0.04 eV in PBEsol. Its other charges were started only there, and on another site its levels may differ.", "N₂ is taken as no richer than at 1000 K and 1 bar, and all else is at 0 K.", "Only the nearest neighbours are listed, so longer bonds may be left out.", "The remaining notes are on the crystal's structure and ground state.", "Without spin–orbit coupling, a narrow gap in r²SCAN+rVV10 of a compound of Sb, Te, Hg or Tl can be too wide as well as too narrow.", "With spin–orbit coupling a gap in r²SCAN+rVV10 is usually too narrow, so it needn't be nearer the real one than the gap without."], "caution": "Some of these results are doubtful; see the notes after them.", "values": {"host_band_gap_eV": 1.38, "stable_charges": [0, -1], "transition_levels": [{"charges": "0/-1", "above_valence_band_eV": 0.09, "below_conduction_band_eV": 1.29, "kind": "shallow acceptor"}], "formation_energy_with_fermi_level_at_valence_band_top_eV": {"+1": 3.92, "0": 3.31, "-1": 3.4}, "formation_energy_with_fermi_level_in_mid_gap_eV": 2.71, "growth_for_these_energies": {"favours_the_defect": "most", "chemical_potentials_from_elements_at_0_K_eV": {"N": -1.03, "S": -1.57}, "in_equilibrium_with": ["the phases into which the crystal would decompose, in its place", "elemental Cd", "N₂ gas at 1000 K and 1 bar", "solid CdS from the Materials Project"]}}, "structure": {"cell": {"a": 4.256, "c": 29.538}, "sites": [["Cd", "2a", 0, 0, 0], ["Cd", "4e", 0, 0, 0.1896], ["Cd", "4e", 0, 0, 0.4056], ["Te", "2c", 0, 0.5, 0.25], ["S", "4f", 0, 0.5, 0.0472], ["S", "4f", 0, 0.5, 0.6418]], "relaxed_in": "r²SCAN+rVV10", "starting_structure": "a calculated one from the Materials Project"}, "ground_state": {"method": "r²SCAN+rVV10", "program": "our DFT code", "energy_above_hull_meV_per_atom": 23, "magnetic_order": "none"}, "notes_on_the_results": {"notes": ["Aligned by the mean electrostatic potential, HSE06's valence-band top lies 0.24 eV below r²SCAN+rVV10's, and its conduction-band bottom 0.24 eV above r²SCAN+rVV10's, whose gap is 0.90 eV with the supercell's settings. These values leave out spin–orbit coupling, which narrows the ground state's gap by 0.15 eV. Unless it is said below, a deep level stays put while those edges move, so its depth changes by that edge's shift.", "The level (0/−1) is shallow: no deeper state of its hole was found by a search that began in PBEsol, and a hydrogen-like model with a calculated band mass of 0.59 free-electron masses binds it by roughly 0.088 eV. No positive state was found to be stable in the gap (though the crossing (+1/−1) lies only 0.26 eV inside the valence band).", "At a charge of −1, it has 4 Cd at 2.17 Å, where S had 4 Cd at 2.55 Å.", "At a charge of +1 it or the atoms near it can rearrange, but the best such structure that was found misses being stable by 0.60 eV where it comes nearest: it has 1 S at 1.80 Å and 3 Cd at 2.23 to 2.27 Å, where S had 4 Cd at 2.55 Å (of which 1 Cd is now 4.73 Å away), and lies 1.3 Å off the site, and one S atom has moved 1.2 Å towards the defect's site.", "These energies put the crystal 23 meV per atom above its competing phases of other formulas, which is within the functional's error, so it is taken as level with them, which narrows the chemical potentials' range or fixes them.", "These numbers aren't settled, and are only for information. With the Fermi level at the valence-band top, the formation energy came out at 5.22 eV at a charge of +3.", "With the Fermi level at the valence-band top, the formation energy is 4.08 eV at a charge of +2. By these runs that charge is never stable, and in a larger cell the defect may not keep it.", "The remaining notes are on the crystal's structure and ground state.", "Learned potentials relaxed some other structures of this formula and put them higher, and DFT didn't calculate them, so one may still be lower."]}, "run_times": {"this_property": ["Our DFT code, r²SCAN single point, 2 runs (10 atoms): 16 s (49 k-points) and 19 s (144 k-points) on 4 vCPUs.", "Our DFT code, r²SCAN single point with band energies, 2 runs (10 atoms, 100 k-points): 25 s (bands at 16 k-points) and 37 s (bands at 75 k-points) on 4 vCPUs (AMD EPYC).", "Our DFT code, HSE06 single point with band energies (10 atoms, 81 k-points, bands at 1 k-point): 1.8 min on 16 vCPUs (Intel Xeon).", "Our DFT code, r²SCAN single point with band energies (10 atoms, 81 k-points, bands at 4 k-points): 7 s on 4 vCPUs (AMD EPYC 9R45).", "Our DFT code, r²SCAN DFPT Γ-point phonons, permittivity and Born charges with their ground state (10 atoms, 100 k-points, 675-point k-mesh for the density and further k-points of its own for the field's response): 9 s on one H100 GPU.", "pydefect, finite-size charge corrections, 18 runs: 2 to 3 s each on 4 vCPUs (AMD EPYC), summing to 42 s.", "Its runs, timed or not, include those on the perfect crystal, and any on an element, but not those behind its hull of competing phases."]}}